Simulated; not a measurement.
{"formula": "Sr2NAt", "space_group": "R-3m", "property": "electric field gradients and quadrupole couplings", "method": {"name": "r²SCAN+rVV10", "program": "dft", "known_error": "In our tests on 74 crystals, 83 quadrupole couplings of various elements lay typically 10% from the measured ones, and within 25% four times in five, though small ones can be far off."}, "notes": ["The gradients are for atoms at rest. Vzz is the tensor's principal value of largest size. A coupling is the size of eQVzz/h, for the isotope's tabulated quadrupole moment Q (Stone, IAEA, INDC(NDS)-0833, 2021).", "Spin–orbit coupling is left out, which can move the gradients at and beside At. In our tests it moved some heavy elements' by next to nothing, and Bi's in Bi₂Se₃ by over half.", "We haven't compared a gradient at At with measurement, so the known error doesn't cover it.", "The remaining notes are on the crystal's structure and ground state.", "Nearly all the compounds of At from which the hull is built are copies of like elements' compounds, so a missing competing phase is likelier than usual.", "Spin–orbit coupling, left out unless a result names it, is strong in At. In our r²SCAN tests it raised four astatides' formation energies by 0.2 eV per At atom, lowered KAtF₄'s by as much, and narrowed the astatides' gaps by up to 0.9 eV.", "The gap in r²SCAN+rVV10 is typically 20 to 30% too narrow, by our tests.", "With spin–orbit coupling a gap in r²SCAN+rVV10 is usually too narrow, so it needn't be nearer the real one than the gap without."], "structure": {"cell": {"a": 4.03, "c": 23.594}, "sites": [["Sr", "6c", 0, 0, 0.2781], ["N", "3a", 0, 0, 0], ["At", "3b", 0, 0, 0.5]], "relaxed_in": "r²SCAN+rVV10", "starting_structure": "a guess, made by putting other elements into another crystal's structure, with its cell estimated from like compounds, by learned potentials and a fit to DFT's volumes"}, "values": {"sites": {"Sr": {"Vzz_1e21_V_per_m2": 3.76, "asymmetry": 0.0, "isotope": "87Sr", "quadrupole_coupling_size_MHz": 27.8, "highest_NQR_line_MHz": 4.63}, "N": {"Vzz_1e21_V_per_m2": 0.96, "asymmetry": 0.0, "Vzz_axis": "along c", "isotope": "14N", "quadrupole_coupling_size_MHz": 0.475, "highest_NQR_line_MHz": 0.356}, "At": {"Vzz_1e21_V_per_m2": 45.2, "asymmetry": 0.0}}}, "ground_state": {"method": "r²SCAN+rVV10", "program": "dft", "energy_above_hull_meV_per_atom": 0, "magnetic_order": "none"}, "notes_on_the_results": {"notes": ["By Löwdin's projections, N's p orbital along the axis of Vzz holds 1.39 electrons, and the two across it 1.42 each on average. These counts move charge from anions to cations, so they compare only between sites with like neighbours, and to about 0.03 electron. In our tests an imbalance of under 0.2 electron followed the gradient poorly."]}, "run_times": {"this_property": ["r²SCAN+rVV10 single point with electric field gradients (4 atoms, 392 k-points): 30 s on 4 vCPUs (Intel Xeon).", "r²SCAN+rVV10 single point (4 atoms, 392 k-points): 27 s on 4 vCPUs (Intel Xeon).", "Together these used 3.8 vCPU-minutes."]}}